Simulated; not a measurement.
{"material": "amorphous SiO₂/largely crystalline HfO₂ with an oxide layer of 50% La and 50% U", "family": "dipole layers between amorphous silica and largely crystalline hafnia", "design": {"dopant": "U", "codopant": "La", "share": 50}, "added_cations_1e14_per_cm2": {"La": 3.63, "U": 3.63}, "method": "Learned potentials made this structure. NEP89 quenched the two films, and PET-MAD relaxed them, and then, with every mass set to 25 u, melted the middle of the stack at 5000 K, held it at 3200 K for 4.5 ps, cooled it to 1400 K in 9 ps and then to 100 K, and relaxed it. r²SCAN at 500 eV (PAW, Γ point, dipole correction) then relaxed it for up to 12 steps, towards 0.12 eV/Å. Atoms tagged 0 stayed where the potentials put them, and those tagged 2 moved as one body. The undoped stacks' and crystalline oxides' values were calculated beforehand in the DFT code, with the same PAW files. A threshold shift is the vacuum step of a blank, which is the same stack with a layer of HfO₂, less this stack's.", "check_against_measurements": "This method missed its check: for six elements, differences between mean shifts were 0.32 V off, where 0.25 was allowed and predicting no change gives 0.44. That supports a large change's direction, and not its size. The other quantities are unchecked. No measured shift was compared for U.", "limits": "There is no silicon channel, gate metal or fixed charge, and the layer was put at the interface by hand. The potentials have no explicit long-range electrostatics. PET-MAD's energies favour large dipoles more than r²SCAN's do, so it probably exaggerates differences between layers. The slab's free faces can set its gap. The melt's height is fixed by an assumed volume for each oxide, which the added thickness mostly repeats.", "note": "This is one small glass. Its step scatters from glass to glass by 0.6 to 1.2 V, depending on the layer, so only the mean of many is a prediction. A state's shares are as the DFT code divides it among the atoms, and another division would give other shares.", "zero_of_the_shifts": "The blank only adds HfO₂ to HfO₂, which should shift nothing, yet its vacuum step lies 0.26 ± 0.05 V from that of the stack with no layer, for an unknown cause. So the zero of these shifts is unsure by about that much, and those from the blank were mostly more negative than the measured ones.", "threshold_shift_of_all_cells_V": {"mean": -0.339, "standard_error": 0.064, "cells": 125, "mean_from_the_stack_with_no_layer": -0.081}, "r2SCAN": {"vacuum_step_hafnia_less_silica_eV": -1.04, "slab_gap_eV": 1.586, "highest_filled_state_shares": {"O": 0.94, "Si": 0.01, "Hf": 0.01, "U": 0.0, "La": 0.04}, "lowest_empty_state_shares": {"O": 0.08, "Si": 0.0, "Hf": 0.0, "U": 0.92, "La": 0.0}, "threshold_shift_V": -0.553, "largest_force_left_eV_per_angstrom": 0.11, "dopants": {"La": {"effective_coordination_number": 5.08, "oxygen_bond_angstrom": 2.441, "share_of_its_oxygens_on_Si": 0.35, "share_of_its_oxygens_on_Hf": 0.6}, "U": {"effective_coordination_number": 4.96, "oxygen_bond_angstrom": 2.046, "share_of_its_oxygens_on_Si": 0.26, "share_of_its_oxygens_on_Hf": 0.53}}, "Si_O_Si_bridges": 43, "oxygens_on_one_Si": 10, "O_O_bonds": 0}, "structure_from_the_learned_potentials": {"cell_angstrom": [10.5, 10.5, 30.0], "elements": "O O O Si O Si O Si O O O Si Si O Si O Si O O Si O O O Si Si O O O Si Si O Si O Si O Si O Si O Si O O Si O Si O O O O Si O O O O O O O O O O Si O Si O Si O O O O O Si O O O O O Hf O Hf Hf Hf Hf O O O O Hf O O Hf O O Hf O O Hf O O Hf O O O Hf O O O O Hf O Hf Hf O O O Hf O Hf O Hf O Hf O O Hf O O O O O O O O O O Hf Hf O Hf O Hf O O Hf O U O La O O O O O O U O La La O U O O U O O La O O O O O", "tags": "00010110010111000001011011011100011010101001101101001010110000110101000111112111221121212222221222112111212122122211121211122221211211212212211211111111111111111111111111", "positions_angstrom": [[5.747, 2.725, 7.622], [1.735, 3.892, 5.653], [0.318, 4.396, 7.8], [6.334, 2.948, 9.103], [6.294, 5.914, 7.482], [4.952, 3.837, 11.782], [1.613, 3.774, 10.023], [0.259, 4.372, 6.172], [9.318, 0.576, 5.391], [4.876, 9.337, 14.229], [5.131, 6.697, 5.386], [0.358, 8.478, 11.721], [0.875, 4.96, 9.2], [3.203, 6.333, 16.617], [8.843, 1.992, 6.052], [10.344, 5.91, 5.769], [7.461, 5.685, 8.584], [9.013, 8.357, 6.031], [1.593, 8.544, 7.755], [6.143, 0.186, 10.498], [6.5, 4.325, 5.431], [7.443, 0.058, 11.445], [9.399, 9.163, 11.726], [5.953, 2.95, 6.033], [1.866, 7.838, 9.187], [3.646, 4.32, 15.02], [3.918, 0.04, 8.618], [10.175, 5.496, 10.153], [10.14, 5.576, 11.777], [4.384, 9.0, 8.94], [9.634, 3.344, 5.562], [9.035, 6.769, 6.233], [1.346, 0.962, 8.424], [1.879, 3.599, 11.636], [3.378, 4.204, 11.885], [6.416, 5.857, 5.852], [0.7, 8.306, 10.162], [2.049, 9.017, 6.273], [6.637, 1.426, 9.556], [10.226, 0.905, 8.454], [7.178, 6.324, 10.059], [4.352, 7.884, 7.725], [3.193, 3.701, 6.381], [1.864, 6.232, 8.979], [7.164, 6.1, 11.7], [0.735, 9.336, 5.415], [6.921, 0.347, 14.415], [5.952, 5.07, 12.166], [9.304, 1.963, 7.62], [9.044, 0.214, 11.368], [8.743, 6.346, 7.806], [9.842, 10.011, 7.728], [8.584, 5.355, 12.174], [4.4, 3.028, 5.468], [4.936, 0.398, 11.553], [3.531, 5.275, 6.862], [5.28, 3.469, 10.228], [3.249, 8.339, 9.893], [7.236, 1.981, 5.716], [2.794, 10.474, 6.38], [9.833, 9.723, 6.128], [7.792, 6.409, 5.278], [2.539, 4.949, 16.006], [9.606, 1.088, 12.599], [3.943, 6.858, 6.488], [1.795, 2.083, 12.149], [7.516, 4.09, 8.901], [0.183, 6.999, 12.359], [2.828, 7.73, 5.675], [3.059, 2.506, 7.503], [2.815, 0.906, 7.733], [9.674, 0.803, 9.985], [0.098, 7.986, 18.722], [7.25, 0.594, 18.691], [2.337, 3.762, 17.184], [2.224, 0.111, 21.127], [0.468, 5.644, 24.292], [5.776, 8.202, 21.02], [2.234, 3.742, 19.164], [6.032, 9.428, 19.072], [2.219, 8.309, 23.187], [7.467, 5.645, 24.292], [0.546, 2.122, 14.912], [6.079, 7.62, 16.174], [7.469, 6.898, 22.708], [9.04, 5.704, 20.532], [9.217, 8.308, 23.19], [0.145, 9.862, 15.018], [7.466, 4.174, 22.904], [5.714, 3.058, 23.194], [0.467, 9.424, 22.904], [9.216, 4.497, 24.719], [7.469, 0.393, 24.298], [7.465, 1.647, 22.716], [7.692, 5.506, 15.271], [0.468, 0.392, 24.298], [5.722, 9.746, 24.719], [2.217, 4.495, 24.722], [4.112, 8.061, 16.805], [4.386, 8.018, 18.819], [7.47, 9.426, 22.901], [2.227, 7.64, 20.942], [7.432, 1.666, 20.489], [1.338, 9.527, 12.477], [5.712, 1.69, 24.67], [0.835, 5.167, 19.638], [2.216, 6.938, 24.66], [9.411, 4.094, 19.426], [5.717, 6.94, 24.662], [3.966, 5.645, 24.29], [5.612, 4.182, 19.3], [3.964, 4.172, 22.902], [9.215, 9.744, 24.722], [9.219, 1.688, 24.67], [7.522, 6.38, 17.053], [8.982, 5.03, 17.692], [6.976, 0.862, 16.553], [2.215, 1.685, 24.673], [0.336, 6.992, 20.442], [5.715, 4.499, 24.716], [3.922, 1.488, 20.603], [5.689, 2.798, 21.066], [7.694, 2.618, 16.129], [2.215, 3.055, 23.197], [0.467, 6.897, 22.707], [3.968, 6.898, 22.706], [2.22, 9.743, 24.717], [9.222, 8.148, 21.117], [9.22, 6.938, 24.664], [5.193, 10.05, 17.368], [2.545, 9.243, 16.637], [0.467, 1.645, 22.715], [2.311, 2.859, 21.067], [3.65, 5.183, 19.641], [9.215, 3.057, 23.196], [4.102, 6.92, 20.522], [3.964, 1.646, 22.715], [5.72, 8.309, 23.188], [9.083, 2.865, 21.09], [3.97, 0.392, 24.297], [3.972, 9.425, 22.903], [4.276, 2.732, 18.935], [7.548, 7.023, 20.652], [0.467, 4.172, 22.905], [10.327, 9.059, 16.944], [6.994, 7.439, 12.525], [3.008, 1.019, 16.793], [0.655, 4.444, 12.364], [2.427, 1.313, 19.073], [7.339, 7.81, 18.783], [7.461, 3.258, 19.219], [5.519, 0.273, 20.494], [1.056, 5.224, 15.456], [4.993, 0.66, 13.699], [0.319, 2.684, 19.044], [9.653, 4.112, 15.546], [7.447, 8.521, 14.414], [5.105, 1.631, 15.696], [0.673, 0.93, 20.305], [0.413, 0.094, 17.901], [5.301, 2.729, 12.961], [0.94, 0.761, 13.626], [9.282, 7.534, 16.228], [8.326, 9.911, 16.485], [5.829, 4.011, 15.196], [2.936, 0.755, 14.365], [9.342, 0.421, 20.473], [5.824, 9.319, 9.624], [6.055, 5.069, 17.562], [5.966, 5.707, 20.551]]}, "structure_after_r2SCAN": {"cell_angstrom": [10.5, 10.5, 30.0], "elements": "O O O Si O Si O Si O O O Si Si O Si O Si O O Si O O O Si Si O O O Si Si O Si O Si O Si O Si O Si O O Si O Si O O O O Si O O O O O O O O O O Si O Si O Si O O O O O Si O O O O O Hf O Hf Hf Hf Hf O O O O Hf O O Hf O O Hf O O Hf O O Hf O O O Hf O O O O Hf O Hf Hf O O O Hf O Hf O Hf O Hf O O Hf O O O O O O O O O O Hf Hf O Hf O Hf O O Hf O U O La O O O O O O U O La La O U O O U O O La O O O O O", "tags": "00010110010111000001011011011100011010101001101101001010110000110101000111112111221121212222221222112111212122122211121211122221211211212212211211111111111111111111111111", "positions_angstrom": [[5.747, 2.725, 7.622], [1.735, 3.892, 5.653], [0.318, 4.396, 7.8], [6.321, 2.975, 9.096], [6.294, 5.914, 7.482], [4.991, 3.947, 11.715], [1.672, 3.857, 9.975], [0.259, 4.372, 6.172], [9.318, 0.576, 5.391], [4.894, 9.489, 14.407], [5.131, 6.697, 5.386], [0.438, 8.546, 11.691], [0.895, 5.013, 9.158], [3.53, 6.855, 16.225], [8.843, 1.992, 6.052], [10.344, 5.91, 5.769], [7.461, 5.685, 8.584], [9.013, 8.357, 6.031], [1.593, 8.544, 7.755], [6.189, 0.18, 10.476], [6.5, 4.325, 5.431], [7.505, 0.066, 11.415], [9.497, 9.267, 11.839], [5.953, 2.95, 6.033], [1.876, 7.864, 9.182], [4.066, 4.661, 14.879], [3.918, 0.04, 8.618], [10.201, 5.554, 10.114], [10.161, 5.65, 11.728], [4.397, 9.006, 8.934], [9.634, 3.344, 5.562], [9.035, 6.769, 6.233], [1.346, 0.962, 8.424], [1.928, 3.709, 11.571], [3.413, 4.288, 11.887], [6.416, 5.857, 5.852], [0.669, 8.318, 10.121], [2.049, 9.017, 6.273], [6.634, 1.472, 9.586], [10.226, 0.905, 8.454], [7.187, 6.382, 10.018], [4.352, 7.884, 7.725], [3.193, 3.701, 6.381], [1.895, 6.266, 8.945], [7.198, 6.201, 11.646], [0.735, 9.336, 5.415], [7.124, 0.419, 14.267], [5.968, 5.201, 12.115], [9.304, 1.963, 7.62], [9.1, 0.302, 11.397], [8.743, 6.346, 7.806], [9.842, 10.011, 7.728], [8.603, 5.416, 12.108], [4.4, 3.028, 5.468], [4.991, 0.37, 11.542], [3.531, 5.275, 6.862], [5.249, 3.578, 10.155], [3.257, 8.357, 9.895], [7.236, 1.981, 5.716], [2.794, 10.474, 6.38], [9.833, 9.723, 6.128], [7.792, 6.409, 5.278], [2.909, 5.418, 15.713], [9.679, 1.233, 12.572], [3.943, 6.858, 6.488], [1.837, 2.159, 11.981], [7.516, 4.09, 8.901], [0.2, 7.068, 12.338], [2.828, 7.73, 5.675], [3.059, 2.506, 7.503], [2.815, 0.906, 7.733], [9.705, 0.817, 9.986], [0.556, 8.327, 18.507], [7.636, 0.956, 18.412], [2.568, 4.3, 16.94], [2.576, 0.543, 20.906], [0.834, 6.061, 24.01], [6.149, 8.625, 20.726], [2.607, 4.214, 18.926], [6.377, 9.778, 18.795], [2.584, 8.725, 22.905], [7.832, 6.062, 24.01], [0.951, 2.224, 14.846], [6.531, 7.963, 15.96], [7.834, 7.314, 22.426], [9.385, 6.105, 20.277], [9.583, 8.725, 22.908], [0.429, 9.998, 14.704], [7.831, 4.59, 22.622], [6.08, 3.474, 22.912], [0.832, 9.84, 22.622], [9.581, 4.914, 24.437], [7.834, 0.809, 24.016], [7.831, 2.063, 22.434], [8.136, 5.896, 15.034], [0.833, 0.808, 24.016], [6.087, 10.162, 24.438], [2.583, 4.912, 24.44], [4.45, 8.614, 16.365], [4.769, 8.423, 18.486], [7.835, 9.843, 22.619], [2.606, 8.068, 20.671], [7.799, 2.046, 20.208], [1.515, 9.589, 12.298], [6.078, 2.106, 24.389], [1.188, 5.561, 19.447], [2.581, 7.354, 24.378], [9.771, 4.492, 19.201], [6.082, 7.357, 24.38], [4.331, 6.061, 24.008], [5.965, 4.563, 19.038], [4.329, 4.588, 22.62], [9.581, 10.16, 24.44], [9.584, 2.104, 24.389], [7.854, 6.684, 16.854], [9.38, 5.345, 17.429], [7.327, 1.174, 16.322], [2.58, 2.102, 24.391], [0.721, 7.366, 20.251], [6.08, 4.916, 24.434], [4.281, 1.879, 20.331], [6.034, 3.199, 20.771], [8.035, 2.91, 15.778], [2.58, 3.471, 22.915], [0.832, 7.313, 22.425], [4.333, 7.314, 22.425], [2.585, 10.159, 24.436], [9.604, 8.562, 20.831], [9.585, 7.355, 24.382], [5.621, 10.42, 17.068], [2.844, 9.796, 16.473], [0.832, 2.061, 22.433], [2.671, 3.264, 20.784], [4.016, 5.617, 19.361], [9.581, 3.473, 22.914], [4.472, 7.374, 20.194], [4.33, 2.062, 22.433], [6.085, 8.725, 22.906], [9.454, 3.249, 20.82], [4.335, 0.809, 24.016], [4.337, 9.841, 22.622], [4.574, 3.156, 18.646], [7.924, 7.444, 20.383], [0.833, 4.588, 22.623], [10.621, 9.414, 16.838], [7.067, 7.559, 12.434], [3.191, 1.588, 16.525], [0.678, 4.509, 12.318], [2.768, 1.653, 18.822], [7.761, 8.213, 18.501], [7.823, 3.636, 18.958], [5.874, 0.684, 20.179], [1.458, 5.6, 15.037], [5.212, 0.79, 13.64], [0.689, 3.087, 18.796], [10.11, 4.43, 15.362], [7.942, 8.628, 14.198], [5.414, 1.944, 15.447], [1.026, 1.371, 20.078], [0.623, 0.494, 17.763], [5.49, 2.82, 12.787], [1.134, 0.856, 13.456], [9.638, 7.882, 16.117], [8.8, 10.321, 16.244], [6.253, 4.326, 14.865], [3.234, 1.033, 14.091], [9.693, 0.827, 20.232], [5.856, 9.329, 9.586], [6.417, 5.342, 17.252], [6.344, 6.141, 20.197]]}, "run_times": ["melt and quench of 2 cells with the learned potential PET-MAD, 64 runs (170 atoms): 2,102 to 7,234 s each on 4 vCPUs (AMD EPYC, Intel Xeon).", "r²SCAN relaxation, 128 runs (170 atoms): 391 to 4,549 s each on 16 vCPUs (AMD EPYC, Intel Xeon).", "HSE06 single point, 4 runs (170 atoms): 601 to 2,364 s each on 16 vCPUs (AMD EPYC, Intel Xeon)."]}